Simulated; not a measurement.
{"formula": "BaSr12", "space_group": "I4/m", "property": "electric field gradients and quadrupole couplings", "method": {"name": "r²SCAN", "program": "dft", "known_error": "In our tests on 74 crystals, none a known magnet or with a U, 83 quadrupole couplings lay typically 10% from the measured ones, but small ones can be far off, and in four salts with nearly degenerate d orbitals Fe's Mössbauer splittings were mostly 1.6 to 3 times too large."}, "caution": "Some of these results are doubtful; see the notes after them.", "values": {"sites": null}, "structure": {"cell": {"a": 15.739, "c": 6.097}, "sites": [["Ba", "2a", 0, 0, 0], ["Sr", "8h", 0.0754, 0.3842, 0], ["Sr", "8h", 0.1554, 0.7677, 0], ["Sr", "8h", 0.305, 0.5376, 0]], "relaxed_in": "r²SCAN", "starting_structure": "a guess, made by putting other elements into another crystal's structure, and relaxing or resizing it with learned potentials"}, "ground_state": {"method": "r²SCAN", "program": "dft", "energy_above_hull_meV_per_atom": 10, "magnetic_order": "ferromagnetic"}, "notes_on_the_results": {"notes": ["The run for the nuclei lost most of the crystal's weak moments, so its values aren't those of the magnetic state.", "The gradients are for atoms at rest. Vzz is the tensor's principal value of largest size, in 10²¹ V/m², and η its asymmetry. C_Q is the size of eQVzz/h, for ¹³⁷Ba, which has spin 3/2 and Q = +236 mb (Stone, IAEA, INDC(NDS)-0833, 2021). A site's number counts its element's sites in the structure's order. None is given as a value, since a gradient at Ba didn't settle.", "The gradient at Ba didn't settle, since its Vzz of about −0.28 changes by 0.22 on a coarser mesh of k-points.", "Vzz at other sites: Sr1 +0.22, Sr2 +0.66, Sr3 −0.64. Vzz at Sr1 and Sr2 is unsure, since it changes much with the k-points.", "At another element's site that isn't called unsure, a coarser mesh of k-points may change the gradient by up to a quarter, or by 0.04 × 10²¹ V/m² where it is small.", "The remaining notes are on the crystal's structure and ground state.", "DFT often gives a metal weak moments that the real one lacks, so this one's may not be real."]}, "run_times": {"this_property": ["r²SCAN single point with electric field gradients, 2 runs (13 atoms, spin-polarised): 3.3 min (324 k-points) and 7.2 min (160 k-points) on 16 vCPUs (AMD EPYC)."]}}